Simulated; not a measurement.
{"formula": "Li6NBr3", "space_group": "Fm-3m", "property": "electric field gradients and quadrupole couplings", "method": {"name": "r²SCAN", "program": "dft", "known_error": "In our tests on 74 crystals, 83 quadrupole couplings of various elements lay typically 10% from the measured ones, and within 25% four times in five, though small ones can be far off."}, "notes": ["The gradients are for atoms at rest. Vzz is the tensor's principal value of largest size. A coupling is the size of eQVzz/h, for the isotope's tabulated quadrupole moment Q (Stone, IAEA, INDC(NDS)-0833, 2021). A site's number counts its element's sites in the structure's order.", "The remaining notes are on the crystal's structure and ground state.", "A real form can lie above another if it is made at high pressure or temperature. DFT can also misrank two forms, as r²SCAN puts rutile above anatase, and hcp Co above bcc.", "The gap in r²SCAN is typically 20 to 30% too narrow, by our tests."], "values": {"sites": {"Li": {"Vzz_1e21_V_per_m2": -0.46, "asymmetry": 0.0, "Vzz_axis": "along ⟨100⟩ (towards a neighbouring N)", "isotope": "7Li", "quadrupole_coupling_size_MHz": 0.44, "highest_NQR_line_MHz": 0.22}, "N": {"Vzz_1e21_V_per_m2": 0.0}, "Br1": {"Vzz_1e21_V_per_m2": 0.0}, "Br2": {"Vzz_1e21_V_per_m2": 0.0}}}, "structure": {"cell": {"a": 8.961}, "sites": [["Li", "24e", 0.2112, 0, 0], ["N", "4a", 0, 0, 0], ["Br", "4b", 0.5, 0.5, 0.5], ["Br", "8c", 0.25, 0.25, 0.25]], "relaxed_in": "r²SCAN", "starting_structure": "a calculated one from the Materials Project"}, "ground_state": {"method": "r²SCAN", "program": "dft", "energy_above_hull_meV_per_atom": 60, "magnetic_order": "none"}, "notes_on_the_results": {"notes": ["Among the atoms of Li, Vzz lies along 3 different directions.", "The remaining notes are on the crystal's structure and ground state.", "Another structure of this formula, one from the Materials Project in space group Ibca, lies 52 meV per atom below the crystal."]}, "run_times": {"this_property": ["r²SCAN single point with electric field gradients (10 atoms, 6×6×6 k-mesh): 4 s on 4 vCPUs (AMD EPYC)."]}}